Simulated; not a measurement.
{"formula": "Nb2Ir2InBi", "space_group": "I-42d", "property": "effective masses", "method": {"name": "r²SCAN without spin–orbit coupling or phonons, as the bare bands' conductivity masses, averaged over each edge's carriers at 300 K", "program": "The DFT code and BoltzTraP2 26.3.1", "known_error": "In our tests against HSE06 with spin–orbit coupling, r²SCAN's mean masses were 8% off for the electrons of 12 semiconductors and 13% off for the holes of nine, which were mostly too light."}, "notes": ["A carrier's mass is the harmonic mean over directions.", "The distance to the next band is the least at one k-point, among the states within 0.1 eV of the edge.", "Spin–orbit coupling splits a degenerate valence top, and can make the holes' density-of-states mass lighter.", "The remaining notes are on the crystal's structure and ground state.", "In an intermetallic compound, boride, carbide or silicide of a transition metal, the gap in r²SCAN can be too wide as well as too narrow."], "structure": {"cell": {"a": 6.257, "c": 12.548}, "sites": [["Nb", "8c", 0, 0, 0.2448], ["Ir", "8d", 0.2481, 0.25, 0.125], ["In", "4a", 0, 0, 0], ["Bi", "4b", 0, 0, 0.5]], "relaxed_in": "r²SCAN", "starting_structure": "a calculated one from the Open Quantum Materials Database"}, "values": {"electron_mass_mₑ": 0.34, "electron_masses_by_direction_mₑ": {"in the ab plane": 0.29, "along c": 0.53}, "electron_density_of_states_mass_mₑ": 0.49, "effective_density_of_conduction_states_at_300_K_per_cm3": 8.7e+18, "conduction_bottom_at": "Γ", "distance_to_the_next_conduction_band_eV": 0.0, "hole_mass_mₑ": 0.46, "hole_masses_by_direction_mₑ": {"in the ab plane": 0.36, "along c": 1.1}, "hole_density_of_states_mass_mₑ": 0.78, "effective_density_of_valence_states_at_300_K_per_cm3": 1.7e+19, "valence_top_at": "Γ", "distance_to_the_next_valence_band_eV": 0.0}, "ground_state": {"method": "r²SCAN", "program": "dft", "energy_above_hull_meV_per_atom": 21, "magnetic_order": "none"}, "notes_on_the_results": {"notes": ["Two bands meet at the valence top, to within 5 meV."]}, "run_times": {"this_property": ["r²SCAN single point with band energies (12 atoms, 5×5×5 k-mesh, bands at 27 k-points): 20 s on 4 vCPUs (AMD EPYC).", "r²SCAN single point with band energies, 5 runs (12 atoms, 5×5×5 k-mesh): from 18 s (bands at 151 k-points) to 29 s (bands at 320 k-points) on 16 vCPUs (AMD EPYC), summing to 1.9 min.", "BoltzTraP2, band interpolation and Boltzmann transport (12 atoms, 7 bands, 459 irreducible k-points): 9 s on 4 vCPUs (AMD EPYC).", "Together these used 33 vCPU-minutes."]}}